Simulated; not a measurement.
{"material": "amorphous B₅₀Si₃₆Al₈Ca₆ oxide", "nominal_atomic_percent": {"Al": 3.02, "B": 18.87, "Ca": 2.26, "O": 62.26, "Si": 13.58}, "how_its_cells_were_made": "The learned potential PET-MAD-S 1.6 cooled 6 melts of about 101 atoms (starting temperature 3900 to 4500 K) at 110 to 120 K/ps, with its pressure corrected to DFT's, to 45% of their starting temperature, and then to 300 K in a few ps. VASP, in r²SCAN+rVV10 without spin, then relaxed each glass's atoms and volume at 0 K. Springs kept the hot anions from pairing. So fast a quench leaves more disorder than a real glass has, and the composition may really crystallise or unmix.", "cell": "Number 1 of 6. One cell's values scatter about the glass's.", "atoms_in_the_cell": {"Al": 3, "B": 19, "Ca": 2, "O": 63, "Si": 14}, "structure": {"method": "A learned potential's quench, last relaxed in r²SCAN+rVV10 by our DFT code.", "cubic_cell_side_angstrom": 11.271, "positions_angstrom": {"Al": [[10.39, 7.22, 10.98], [1.54, 2.62, 3.93], [6.76, 6.63, 4.6]], "B": [[9.65, 11.11, 9.21], [9.04, 6.44, 6.03], [2.27, 7.57, 4.84], [8.54, 9.67, 11.02], [5.34, 8.69, 3.39], [5.88, 1.36, 3.17], [4.3, 7.1, 5.87], [10.06, 4.86, 9.49], [3.35, 2.61, 10.92], [8.06, 7.52, 7.99], [10.71, 3.0, 7.87], [3.86, 3.63, 4.92], [1.08, 4.11, 1.84], [6.02, 4.96, 0.62], [10.46, 5.6, 1.82], [3.08, 0.8, 9.22], [4.32, 0.95, 1.36], [1.94, 5.17, 5.06], [1.14, 9.57, 3.85]], "Ca": [[7.64, 7.66, 1.31], [6.66, 0.45, 10.8]], "O": [[0.27, 10.93, 6.69], [5.71, 0.72, 4.35], [9.66, 0.87, 5.23], [4.48, 9.04, 8.53], [2.93, 9.1, 0.3], [10.43, 5.58, 3.19], [4.25, 2.02, 0.52], [5.49, 9.42, 4.54], [9.63, 2.88, 7.04], [7.24, 7.34, 9.07], [0.7, 7.73, 0.13], [5.55, 0.73, 1.96], [9.86, 3.34, 4.45], [2.43, 7.7, 9.38], [7.59, 2.64, 5.46], [8.89, 10.83, 10.31], [9.02, 4.29, 10.19], [10.39, 6.15, 9.65], [6.65, 4.66, 9.16], [6.33, 6.2, 11.25], [1.5, 6.45, 4.97], [0.93, 4.23, 4.77], [3.63, 7.45, 4.69], [9.25, 8.52, 10.91], [3.26, 2.75, 4.12], [0.11, 4.83, 1.16], [4.45, 9.07, 2.42], [6.81, 3.91, 0.36], [0.03, 10.32, 4.1], [4.9, 4.92, 1.41], [7.28, 10.66, 6.03], [6.56, 10.57, 8.55], [3.11, 3.94, 11.0], [7.42, 2.14, 9.79], [4.38, 0.33, 9.24], [6.36, 2.62, 3.14], [5.15, 3.52, 5.35], [9.65, 6.45, 1.16], [2.73, 1.89, 9.95], [2.32, 4.73, 2.07], [10.85, 4.05, 8.7], [6.98, 4.96, 4.13], [0.86, 2.9, 2.36], [7.43, 9.75, 0.5], [3.1, 6.53, 0.33], [0.46, 2.07, 7.82], [3.47, 7.2, 6.98], [1.61, 8.75, 4.83], [8.37, 7.09, 5.06], [2.19, 0.17, 8.41], [8.34, 8.8, 7.59], [6.22, 7.64, 3.19], [9.03, 11.26, 7.99], [0.96, 1.35, 4.84], [3.31, 0.08, 1.51], [3.18, 4.78, 5.37], [10.99, 0.01, 9.29], [8.61, 6.47, 7.35], [10.13, 5.63, 5.81], [1.78, 9.6, 2.64], [5.6, 6.83, 5.9], [4.76, 6.5, 9.15], [4.77, 10.9, 6.61]], "Si": [[10.58, 4.76, 4.55], [7.82, 10.31, 7.51], [7.54, 3.66, 10.13], [6.26, 6.16, 9.57], [5.81, 10.75, 5.36], [3.77, 7.59, 8.5], [3.37, 5.06, 0.89], [6.55, 3.49, 4.53], [4.97, 10.51, 8.17], [2.22, 7.75, 10.99], [0.64, 0.49, 8.02], [3.13, 9.74, 1.77], [9.17, 2.38, 5.57], [11.16, 0.23, 5.21]]}}, "density": {"method": "The volume that VASP's r²SCAN+rVV10 gave after the learned potential's quench.", "known_error": "It was 4% from the measured density (root mean square) in 45 oxide glasses and dense films.", "g_per_cm3": 2.05}, "thermal_conductivity": {"method": "Calculated by the harmonic theory of Allen and Feldman, in r²SCAN+rVV10 without spin, by our plane-wave PAW DFT code. That relaxed the cell's atoms again at its volume, to 0.003 eV/Å, and found its force constants by perturbation theory, at 500 eV and Γ. They were interpolated to 4×4×4 wavevectors, with the long-ranged forces of the Born charges. A mode's diffusivity sums its couplings to the others by the heat flux, and we gave that sum's delta function a Gaussian's standard deviation of 1.7 meV, which is four spacings of the lower half of the modes. The modes have Bose–Einstein statistics, and the structure is frozen at every temperature. Anharmonicity, the long free paths of sound waves, any electrons' heat and a film's interfaces are left out.", "known_error": "It usually reads low, and it failed its check on films. For about 55 bulk oxide glasses at room temperature, it gave a median 0.8 of the measured value, and 0.65 to 1.1 for eight in ten. About a quarter of those were measured as diffusivities, which we multiplied by our own heat capacities. For 19 oxide and nitride films the median was 0.8 too, but that range was 0.5 to 1.6, and it predicted the changes between one laboratory's films no better than assuming none. In–Zn and In–Ga–Zn oxides read 0.45 to 0.75, and no oxide of Hf or Zr could be checked. Other temperatures are nearly unchecked, and the cold values can be much lower still, as Si₃N₄'s was at 100 K.", "at_300_k_w_per_m_k": 0.663, "along_x_y_and_z_at_300_k_w_per_m_k": [0.691, 0.707, 0.592], "by_temperature_w_per_m_k": {"100 K": 0.353, "150 K": 0.466, "200 K": 0.549, "250 K": 0.613, "300 K": 0.663, "400 K": 0.737, "500 K": 0.789, "600 K": 0.824}}, "dielectric_response": {"method": "Perturbation theory in r²SCAN+rVV10 by our DFT code, on a shifted 2×2×2 mesh, with the ions' part from the harmonic modes at Γ. One soft mode can dominate that part in a cell.", "known_error": "These weren't themselves checked against measurements. In 356 oxide cells both constants were a median 2% above those of a method in VASP, whose static constant erred by about 25% against measured oxides. That one was 1.6 to 1.8 times too high for five of nine films with much La or Zr, and only 0.4 to 0.6 of the four highest measured constants, those of Nb₂O₅, SrTa₂O₆, LaLuO₃ and a bismuth borate.", "electronic_dielectric_constant": 2.15, "static_dielectric_constant": 3.95, "mean_born_charges_e": {"Al": 2.63, "B": 2.18, "Ca": 2.32, "O": -1.57, "Si": 3.21}}, "run_times": ["r²SCAN+rVV10 relaxation, perturbation theory with a field and Allen–Feldman sums in our DFT code (101 atoms): 530 s on 16 vCPUs (AMD EPYC)."]}